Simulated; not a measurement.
{"material": "amorphous Al₅₇Si₃₆Mg₇ oxide", "nominal_atomic_percent": {"Al": 21.55, "Mg": 2.65, "O": 62.19, "Si": 13.61}, "how_its_cells_were_made": "The learned potential PET-MAD-S 1.6 cooled 6 melts of about 102 atoms (starting temperature 3700 to 4300 K) at 81 to 94 K/ps, with its pressure corrected to DFT's, to 45% of their starting temperature, and then to 300 K in a few ps. VASP, in r²SCAN+rVV10 without spin, then relaxed each glass's atoms and volume at 0 K. Springs kept the hot anions from pairing. So fast a quench leaves more disorder than a real glass has, and the composition may really crystallise or unmix.", "cell": "Number 4 of 6. One cell's values scatter about the glass's.", "atoms_in_the_cell": {"Al": 22, "Mg": 3, "O": 64, "Si": 14}, "structure": {"method": "A learned potential's quench, last relaxed in r²SCAN+rVV10 by our DFT code.", "cubic_cell_side_angstrom": 10.889, "positions_angstrom": {"Al": [[5.31, 3.54, 8.08], [2.0, 7.98, 10.26], [9.92, 1.92, 10.03], [5.98, 10.48, 7.32], [0.67, 6.05, 6.35], [1.65, 2.53, 0.59], [6.37, 5.92, 1.35], [7.0, 6.67, 9.7], [2.7, 1.83, 8.96], [3.36, 6.19, 8.44], [3.93, 2.07, 3.26], [10.19, 8.79, 6.88], [7.24, 3.47, 10.48], [10.28, 7.77, 0.37], [10.37, 3.9, 7.7], [10.12, 6.64, 8.81], [6.41, 1.0, 1.71], [2.54, 8.03, 6.77], [6.58, 9.46, 3.58], [1.35, 4.89, 10.19], [7.45, 5.05, 6.53], [9.46, 2.59, 1.65]], "Mg": [[5.67, 1.2, 9.77], [5.97, 2.44, 5.02], [8.05, 2.36, 7.36]], "O": [[8.69, 4.27, 7.43], [9.95, 0.85, 3.93], [10.86, 5.03, 9.07], [7.57, 10.65, 4.3], [4.44, 4.91, 8.56], [3.2, 5.75, 4.13], [1.94, 6.43, 7.47], [4.9, 10.3, 8.78], [7.92, 2.12, 5.24], [8.14, 1.66, 2.46], [3.01, 2.02, 1.72], [5.28, 0.57, 6.06], [1.32, 4.3, 1.04], [6.47, 2.19, 0.44], [6.69, 5.15, 10.64], [10.1, 3.91, 2.54], [3.56, 8.84, 10.84], [4.35, 2.15, 8.61], [0.42, 4.38, 6.35], [9.18, 0.39, 10.07], [9.04, 8.74, 1.04], [3.16, 9.82, 6.1], [2.99, 8.36, 8.6], [0.95, 0.26, 5.41], [4.93, 9.61, 4.12], [6.82, 10.01, 1.81], [10.48, 6.12, 0.9], [2.49, 6.23, 10.07], [1.05, 8.52, 0.89], [5.57, 1.46, 3.15], [4.85, 5.45, 2.04], [7.17, 7.86, 3.61], [2.0, 0.82, 7.76], [10.24, 7.03, 7.09], [6.3, 8.86, 6.81], [0.28, 7.77, 9.68], [7.33, 0.41, 8.13], [5.44, 7.72, 9.08], [7.56, 5.55, 2.54], [2.65, 10.4, 1.93], [0.79, 5.92, 3.2], [1.5, 7.3, 5.27], [4.46, 3.57, 4.0], [1.89, 3.21, 9.78], [0.01, 1.89, 0.7], [6.78, 2.93, 8.9], [6.65, 7.53, 0.55], [7.29, 9.6, 10.1], [6.17, 3.74, 6.52], [0.49, 9.67, 3.19], [6.8, 6.32, 7.7], [8.69, 6.95, 9.7], [2.44, 0.92, 10.52], [5.78, 5.8, 4.49], [4.23, 7.15, 6.85], [1.06, 9.21, 7.15], [10.09, 2.3, 8.36], [8.17, 5.86, 5.19], [9.18, 9.42, 8.13], [2.52, 8.0, 2.95], [4.89, 0.38, 0.62], [3.31, 0.95, 4.43], [9.88, 9.4, 5.31], [8.91, 3.14, 0.02]], "Si": [[10.74, 10.44, 4.46], [8.35, 10.36, 9.08], [7.49, 8.96, 0.71], [0.14, 5.07, 1.98], [2.02, 6.75, 3.82], [4.22, 10.69, 5.05], [1.67, 9.17, 2.24], [4.31, 8.95, 9.44], [8.36, 1.11, 4.06], [7.28, 6.3, 3.94], [4.6, 5.14, 3.61], [1.76, 10.62, 6.66], [3.34, 0.51, 0.91], [5.71, 7.5, 7.38]]}}, "density": {"method": "The volume that VASP's r²SCAN+rVV10 gave after the learned potential's quench.", "known_error": "It was 4% from the measured density (root mean square) in 45 oxide glasses and dense films.", "g_per_cm3": 2.68}, "thermal_conductivity": {"method": "Calculated by the harmonic theory of Allen and Feldman, in r²SCAN+rVV10 without spin, by our plane-wave PAW DFT code. That relaxed the cell's atoms again at its volume, to 0.003 eV/Å, and found its force constants by perturbation theory, at 500 eV and Γ. They were interpolated to 4×4×4 wavevectors, with the long-ranged forces of the Born charges. A mode's diffusivity sums its couplings to the others by the heat flux, and we gave that sum's delta function a Gaussian's standard deviation of 1.4 meV, which is four spacings of the lower half of the modes. The modes have Bose–Einstein statistics, and the structure is frozen at every temperature. Anharmonicity, the long free paths of sound waves, any electrons' heat and a film's interfaces are left out.", "known_error": "It usually reads low, and it failed its check on films. For about 55 bulk oxide glasses at room temperature, it gave a median 0.8 of the measured value, and 0.65 to 1.1 for eight in ten. About a quarter of those were measured as diffusivities, which we multiplied by our own heat capacities. For 19 oxide and nitride films the median was 0.8 too, but that range was 0.5 to 1.6, and it predicted the changes between one laboratory's films no better than assuming none. In–Zn and In–Ga–Zn oxides read 0.45 to 0.75, and no oxide of Hf or Zr could be checked. Other temperatures are nearly unchecked, and the cold values can be much lower still, as Si₃N₄'s was at 100 K.", "at_300_k_w_per_m_k": 1.04, "along_x_y_and_z_at_300_k_w_per_m_k": [0.995, 1.1, 1.02], "by_temperature_w_per_m_k": {"100 K": 0.476, "150 K": 0.691, "200 K": 0.845, "250 K": 0.956, "300 K": 1.04, "400 K": 1.15, "500 K": 1.21, "600 K": 1.25}}, "dielectric_response": {"method": "Perturbation theory in r²SCAN+rVV10 by our DFT code, on a shifted 2×2×2 mesh, with the ions' part from the harmonic modes at Γ. One soft mode can dominate that part in a cell.", "known_error": "These weren't themselves checked against measurements. In 356 oxide cells both constants were a median 2% above those of a method in VASP, whose static constant erred by about 25% against measured oxides. That one was 1.6 to 1.8 times too high for five of nine films with much La or Zr, and only 0.4 to 0.6 of the four highest measured constants, those of Nb₂O₅, SrTa₂O₆, LaLuO₃ and a bismuth borate.", "electronic_dielectric_constant": 2.48, "static_dielectric_constant": 6.89, "mean_born_charges_e": {"Al": 2.67, "Mg": 2.05, "O": -1.7, "Si": 3.13}}, "run_times": ["r²SCAN+rVV10 relaxation, perturbation theory with a field and Allen–Feldman sums in our DFT code (103 atoms): 370 s on 16 vCPUs (AMD EPYC)."]}